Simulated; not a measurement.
{"formula": "Fe6OF11", "space_group": "Cm", "property": "effective masses", "method": {"name": "r²SCAN+U without spin–orbit coupling or phonons, as the bare bands' conductivity masses, averaged over each edge's carriers at 300 K", "program": "The DFT code and BoltzTraP2 26.3.1"}, "notes": ["A carrier's mass is the harmonic mean over directions.", "The distance to the next band is the least at one k-point, among the states within 0.1 eV of the edge.", "A density-of-states mass is that of one band with both spins which would hold as many carriers.", "The moments are held in their order, which a real crystal may have lost at 300 K. Another order, even of nearly the same energy, can halve or double a heavy mass.", "Values are capped at 50 mₑ. A heavier mass is only rough, and the interpolation's noise can make it far too light.", "The calculated cell is nearly 3 copies of a smaller one. That folds the bands, so the next band can be the same one, brought from another wavevector.", "These masses can depend strongly on the U, and with the same U two codes differed by a quarter in one of our tests. Real carriers in such a crystal may hop as small polarons, which are left out.", "The remaining notes are on the crystal's structure and ground state.", "In our tests on five chlorides and bromides, the gap in r²SCAN with a U was up to 1.5 eV too narrow. We have tested no fluoride, whose gap may be several eV too narrow.", "r²SCAN+U can choose the wrong magnetic order, or give one to a crystal that really has none."], "caution": "Some of these results are doubtful; see the notes after them.", "values": {"electron_mass_mₑ": "over 50", "electron_masses_by_direction_mₑ": {"along b": "over 50", "along c": "over 50", "normal to the bc plane": "over 50"}, "electron_density_of_states_mass_mₑ": 22, "effective_density_of_conduction_states_at_300_K_per_cm3": 2.5e+21, "distance_to_the_next_conduction_band_of_its_spin_eV": 0.08, "distance_to_the_conduction_bottom_of_the_other_spin_eV": 1.7, "hole_mass_mₑ": "over 50", "hole_masses_by_direction_mₑ": {"at 6° from the normal to the ab plane": "over 50", "along b": "over 50", "at 6° from a": "over 50"}, "hole_density_of_states_mass_mₑ": 28, "effective_density_of_valence_states_at_300_K_per_cm3": 3.7e+21, "distance_to_the_next_valence_band_of_its_spin_eV": 0.22, "distance_to_the_valence_top_of_the_other_spin_eV": 0.03}, "structure": {"cell": {"a": 9.286, "b": 6.693, "c": 7.378, "beta": 109.35}, "sites": [["Fe", "2a", 0, 0, 0], ["Fe", "2a", 0.003, 0, 0.4813], ["Fe", "2a", 0.3074, 0, 0.3239], ["Fe", "2a", 0.3319, 0, 0.8219], ["Fe", "2a", 0.6607, 0, 0.1573], ["Fe", "2a", 0.6655, 0, 0.6528], ["O", "2a", 0.1054, 0, 0.2953], ["F", "2a", 0.2475, 0, 0.0373], ["F", "2a", 0.4206, 0, 0.6074], ["F", "2a", 0.5454, 0, 0.3462], ["F", "2a", 0.7645, 0, 0.9587], ["F", "2a", 0.9001, 0, 0.6871], ["F", "4b", 0.0005, 0.2993, 0.9796], ["F", "4b", 0.1649, 0.2042, 0.6651], ["F", "4b", 0.3274, 0.2958, 0.3244]], "relaxed_in": "r²SCAN+U (U = 2.5 eV on Fe)", "starting_structure": "a calculated one from the Alexandria database"}, "ground_state": {"method": "r²SCAN+U", "program": "dft", "energy_above_hull_meV_per_atom": 24, "magnetic_order": "ferrimagnetic"}, "notes_on_the_results": {"notes": ["Electrons: 71 mₑ along b, 350 along c and 3700 normal to the bc plane, with a harmonic mean of 170. Their density-of-states mass, that of one band with both spins which would hold as many carriers as all their valleys do, is 21.7 mₑ. At the edge's own wavevector, the next band of its spin lies 0.13 eV higher. Among the states within 0.1 eV of the edge, that vertical distance falls to about 0.08 eV. The other spin's edge lies about 1.70 eV higher.", "Holes: 160 mₑ at 6° from the normal to the ab plane, 250 along b and 330 at 6° from a, with a harmonic mean of 220. Their density-of-states mass, that of one band with both spins which would hold as many carriers as all their valleys do, is 28.0 mₑ. At the edge's own wavevector, the next band of its spin lies 0.22 eV lower. Among the states within 0.1 eV of the edge, that vertical distance is no smaller. The other spin's edge lies about 0.03 eV lower."], "on_the_method": {"known_error": "We have no test on magnets or on bands as narrow as its electrons' and holes', whose masses depend strongly on the functional and the U, and whose real carriers often hop as small polarons."}}, "run_times": {"this_property": ["r²SCAN+U single point with band energies, 4 runs (18 atoms, 192 k-points, spin-polarised): from 35 s (bands at 72 k-points) to 94 s (bands at 320 k-points) on 16 vCPUs (AMD EPYC), summing to 4.3 min.", "BoltzTraP2, band interpolation and Boltzmann transport (18 atoms, 8 bands, 72 irreducible k-points): 5 s on 4 vCPUs (Intel Xeon).", "Together these used 70 vCPU-minutes."]}}